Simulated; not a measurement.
{"formula": "CsMgAsO4·6H2O", "space_group": "F-43m", "property": "spin–orbit splittings at the band edges", "method": {"name": "r²SCAN with spin–orbit coupling", "program": "dft", "known_error": "In our tests on 11 semiconductors with no atom heavier than tellurium, r²SCAN's split-off energies were typically 5% under the measured ones (in Carrier and Wei, arXiv:cond-mat/0403409), while its gaps are usually too narrow, and its spin splittings have had only one test against measurement (Sakano et al., arXiv:1205.3005)."}, "notes": ["The bands, and so the gap, were made self-consistent with spin–orbit coupling, with no atom moved.", "The remaining notes are on the crystal's structure and ground state.", "The gap in r²SCAN is typically 20 to 30% too narrow, by our tests."], "structure": {"cell": {"a": 10.169}, "sites": [["Cs", "4a", 0, 0, 0], ["Mg", "4c", 0.25, 0.25, 0.25], ["H", "48h", 0.1938, 0.1938, 0.5102], ["As", "4b", 0.5, 0.5, 0.5], ["O", "16e", 0.5961, 0.5961, 0.5961], ["O", "24g", 0.0462, 0.25, 0.25]], "relaxed_in": "r²SCAN", "starting_structure": "a measured one from the Crystallography Open Database"}, "values": {"r²SCAN_gap_without_the_coupling_eV": 4.98, "r²SCAN_gap_with_the_coupling_eV": 4.98, "valence_top_at": "L", "conduction_bottom_at": "Γ", "valence_spin_splitting_meV": 0, "valence_spin_splitting_coefficient_α_eV_Å": "under 0.05", "conduction_spin_splitting_meV": 0, "conduction_spin_splitting_coefficient_α_eV_Å": "under 0.05"}, "ground_state": {"method": "r²SCAN", "program": "dft", "energy_above_hull_meV_per_atom": 0, "magnetic_order": "none"}, "notes_on_the_results": {"notes": ["Without the coupling, the valence edge at L has three levels within 224 meV. With it, the second pair of levels there lies 220 meV lower than the first, and the third 228 meV lower. The closest fit to one threefold level has a split-off energy of 11 meV. That doesn't count as a value, since unrelated levels can fit so small an energy by chance.", "Without the coupling, the conduction edge isn't a threefold level that lies clear of the other bands, so it gets no split-off energy.", "Spins at the valence edge: the band's two branches lie within 1 meV of each other. Near L they have no splitting that is linear in k, or one with a coefficient under 0.05 eV Å.", "Spins at the conduction edge: the band's two branches lie within 1 meV of each other. Near Γ they have no splitting that is linear in k, or one with a coefficient under 0.05 eV Å."]}, "run_times": {"this_property": ["r²SCAN+SOC single point with band energies (25 atoms, 4×4×4 k-mesh, with a search for the band edges over many further k-points): 24 s on 16 vCPUs (AMD EPYC)."]}}